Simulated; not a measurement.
{"formula": "Gd3Mg3TlIn2", "space_group": "P-62m", "property": "relaxed structure and formation energy", "method": {"name": "r²SCAN", "program": "our DFT code", "known_error": "On alloys and other crystals with few anions or none in our tests, it missed measured formation enthalpies by 0.05 eV per atom and volumes by 1.5% on average. Its competing phases and elements may have used any of our builds. Put on one zero, their energies agreed within 0.13 meV per atom in nine of ten, but about one magnetic run in fifty ended in another state."}, "notes": ["A learned potential took the relaxation's first steps, and DFT finished it. No distortion of lower symmetry was looked for, except any that an order of spins or orbitals brings, so the crystal may be unstable against one.", "The values with spin–orbit coupling rest on a further run, with no atom moved and the spins started along c. All the others leave it out. In our tests on six compounds, our DFT code and VASP differed by 0.01 eV per atom on average in the coupling's effect on the formation energy.", "The hull is built from a list of measured and predicted phases of these elements, in the same method. Most of those were relaxed by a learned potential and then loosely by DFT, which in a few left the potential's cell as it was.", "Without spin–orbit coupling, which lowers free atoms of Tl, Pb, Bi and Po, the cohesive energy is too high.", "The states at the Fermi level are averaged over about 0.1 eV.", "Our list of phases has no other structure of this formula, so none was compared.", "r²SCAN can choose the wrong magnetic order in a metal."], "caution": "Some of these results are doubtful; see the notes after them.", "structure": {"cell": {"a": 7.591, "c": 4.677}, "sites": [["Gd", "3f", 0.4292, 0, 0], ["Mg", "3g", 0.7574, 0, 0.5], ["Tl", "1a", 0, 0, 0], ["In", "2d", "1/3", "2/3", 0.5]], "relaxed_in": "r²SCAN", "before_relaxation": {"source": "a calculated one from the Open Quantum Materials Database", "space_group": "P-62m", "cell": {"a": 7.575, "c": 4.694}, "sites": [["Gd", "3f", 0.4324, 0, 0], ["Mg", "3g", 0.7573, 0, 0.5], ["Tl", "1a", 0, 0, 0], ["In", "2d", "1/3", "2/3", 0.5]]}}, "values": {"formation_energy_eV_per_atom": -0.461, "energy_above_hull_meV_per_atom": 1, "cohesive_energy_eV_per_atom": 3.14, "band_gap_eV": 0.0, "states_at_fermi_level_per_eV_per_atom": 0.12, "unenhanced_sommerfeld_coefficient_mJ_per_K2_per_mol_of_atoms": 0.29, "density_g_per_cm3": 6.96, "volume_Å3_per_atom": 25.93, "magnetic_order": "antiferromagnetic", "kind_of_order_is_decided_in_this_method": false, "net_moment_μB_per_formula_unit": 0.0, "formation_energy_with_spin_orbit_eV_per_atom": -0.479, "band_gap_with_spin_orbit_eV": 0.0, "states_at_fermi_level_with_spin_orbit_per_eV_per_atom": 0.13, "dimensions_of_bonding": 3, "is_polar": false, "nearest_neighbours_Å": {"Mg–In": 2.94, "Mg–Tl": 2.98, "Gd–In": 3.25}, "neighbours": {"Gd": "4 In at 3.25 Å, 1 Tl at 3.26 Å, 6 Mg (2 at 3.42 and 4 at 3.67 Å) and 4 Gd at 3.91 Å", "Mg": "2 In at 2.94 Å, 2 Tl at 2.98 Å, 2 Mg at 3.19 Å and 6 Gd (2 at 3.42 and 4 at 3.67 Å)", "Tl": "6 Mg at 2.98 Å and 3 Gd at 3.26 Å", "In": "3 Mg at 2.94 Å and 6 Gd at 3.25 Å"}, "lowest_mixture_of_other_formulas": [{"formula": "GdMgIn", "space_group": "P-62m", "share_of_atoms": 0.667, "formation_energy_eV_per_atom": -0.485, "structure_is_from": "the Materials Project"}, {"formula": "GdMgTl", "space_group": "P-62m", "share_of_atoms": 0.333, "formation_energy_eV_per_atom": -0.415, "structure_is_from": "the Materials Project"}], "energy_above_that_mixture_meV_per_atom": 1}, "notes_on_the_results": {"notes": ["The formation energy is relative to ferromagnetic hcp Gd, hcp Mg, hcp Tl and tetragonal In.", "The magnetic order is undecided, since the lowest states are too close to rank with confidence.", "It has no gap, as the valence and conduction bands overlap, by at least 0.42 eV.", "With spin–orbit coupling it has no gap, as the valence and conduction bands overlap by at least 0.38 eV. Without it there is none, as they overlap by at least 0.42 eV. The two overlaps come from different k-points, so a change in them needn't all be the coupling's."]}, "run_times": {"relaxation_and_ground_state": ["The learned potential PET-OMat, first guess at the structure, which DFT may not use (9 atoms): 11 s on 4 vCPUs (AMD EPYC).", "Our DFT code, r²SCAN single point, 4 runs (9 atoms, spin-polarised): from 24 s (45 k-points) to 35 s (200 k-points, light settings) on 4 vCPUs (Intel Xeon), summing to 1.9 min.", "Our DFT code, r²SCAN single point, 8 runs (spin-polarised): from 14 s (18 atoms, 100 k-points, light settings) to 2.2 min (18 atoms, 264 k-points) on 16 vCPUs, summing to 4.7 min.", "Our DFT code, r²SCAN relaxation, 2 runs (9 atoms, spin-polarised, 4 steps): 26 s (200 k-points) and 28 s (528 k-points) on 16 vCPUs.", "Our DFT code, r²SCAN single point with band energies, 3 runs (18 atoms, 264 k-points, spin-polarised): from 75 s (bands at 157 k-points) to 2.4 min (bands at 39 k-points) on 16 vCPUs, summing to 5.2 min.", "Our DFT code, r²SCAN single point with density of states (18 atoms, 48 k-points, 384-point k-mesh for the density of states, spin-polarised): 42 s on 16 vCPUs (AMD EPYC).", "Our DFT code, r²SCAN+SOC single point with density of states (18 atoms, 48 k-points, 384-point k-mesh for the density of states): 6.0 min on 16 vCPUs (Intel Xeon).", "Our DFT code, r²SCAN+SOC single point with band energies (18 atoms, 48 k-points, bands at 14 k-points): 3.3 min on 16 vCPUs (Intel Xeon).", "Together these used 5.7 vCPU-hours."]}}